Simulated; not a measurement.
{"formula": "Tl2PdF8", "space_group": "C2/m", "property": "orbital make-up of the electronic states", "method": {"name": "r²SCAN, with Löwdin's projections of the states", "program": "our DFT code", "known_error": "In our tests on 61 crystals, our DFT code and VASP agreed within 0.05 eV on a centre and 1 point on a share nine times in ten, but another choice of orbitals often changes a share by 10 to 60% of itself, and typically moves a centre by 0.1 eV, or by 0.3 for an early metal's d and 0.7 for a metal's p."}, "notes": ["Our DFT code projects the states on free atoms' orbitals, made orthogonal by Löwdin's method, and our own script averages over energy, so counts and shares are approximate.", "A shell's centre is the mean energy of the middle 80% of its filled states, over all its element's atoms, and its marks are the means around their 10% and 90% points. Its count includes its share of the bonds, so a formally empty shell has one too.", "What a shell has below the lowest energy that is counted, as in the 2s bands of N, O and F, is left out, so its count can be short.", "Energies are from the valence-band top, and states are counted down to −12 eV, or −17 for Tl 6s. A shell may have gaps between its marks, so its centre is a mean and needn't be a level. Weight in a distant band can pull a mark far out, and the centre too.", "The shares of the highest filled and the lowest empty state are means over any states that are degenerate with them. Those within 0.3 eV can differ, since a flatter band nearby can outweigh that state.", "The rest of the states lies in shells that aren't named, such as most elements' outer s, or in no orbital, as between the atoms. Most metals' empty p shells aren't projected on, so their neighbours' counts and shares take in part of that weight.", "These states are calculated without spin–orbit coupling, which would split Tl 6p.", "The remaining notes are on the crystal's structure and ground state.", "r²SCAN can choose the wrong magnetic order, or give one to a crystal that really has none."], "caution": "The crystal's structure or ground state is in some doubt; see the notes after the results.", "values": {"filled_shells": {"Tl 6s": {"electrons_per_atom": 0.7, "centre_eV": -6.69, "lower_mark_eV": -7.3, "upper_mark_eV": -3.5}, "Tl 6p": {"electrons_per_atom": 0.5, "centre_eV": -4.67, "lower_mark_eV": -5.6, "upper_mark_eV": -3.0}, "Pd 4d": {"electrons_per_atom": 8.2, "centre_eV": -1.7, "lower_mark_eV": -5.0, "upper_mark_eV": -0.4}, "F 2p": {"electrons_per_atom": 5.6, "centre_eV": -3.72, "lower_mark_eV": -6.0, "upper_mark_eV": -2.4}}, "shares_within_0.3_eV_of_the_valence_band_top_percent": {"Pd 4d": 54, "F 2p": 36, "Tl 6s": 4, "Tl 6p": 1, "the rest": 5}, "shares_within_0.3_eV_of_the_conduction_band_bottom_percent": {"Tl 6s": 51, "F 2p": 21, "Tl 6p": 2, "Pd 4d": 1, "the rest": 24}, "shares_of_the_highest_filled_state_percent": {"Pd 4d": 52, "F 2p": 37, "Tl 6s": 5, "the rest": 5}, "shares_of_the_lowest_empty_state_percent": {"Tl 6s": 50, "F 2p": 19, "Pd 4d": 2, "Tl 6p": 1, "the rest": 28}}, "structure": {"cell": {"a": 9.336, "b": 6.949, "c": 5.027, "beta": 105.8}, "sites": [["Tl", "4i", 0.3248, 0, 0.5775], ["Pd", "2a", 0, 0, 0], ["F", "4i", 0.1381, 0, 0.7344], ["F", "4i", 0.4328, 0, 0.235], ["F", "8j", 0.1555, 0.1972, 0.263]], "relaxed_in": "r²SCAN", "starting_structure": "a calculated one from the Alexandria database"}, "ground_state": {"method": "r²SCAN", "program": "our DFT code", "energy_above_hull_meV_per_atom": 30, "magnetic_order": "antiferromagnetic"}, "notes_on_the_results": {"notes": ["The remaining notes are on the crystal's structure and ground state.", "Without a U, the gap in r²SCAN of a compound with moments on an open d shell can be several times too narrow."]}, "run_times": {"this_property": ["Our DFT code, r²SCAN single point with density of states (22 atoms, 120 k-points, 672-point k-mesh for the density of states, spin-polarised): 92 s on 16 vCPUs (Intel Xeon)."]}}